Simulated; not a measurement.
{"formula": "C13H13ClO5", "space_group": "C2", "property": "relaxed structure and formation energy", "method": {"name": "r²SCAN+rVV10", "program": "dft", "known_error": "On molecular and organic crystals with hydrogen in our tests, none with a Hubbard U, it put 14 formation energies 0.1 eV per atom below their measured enthalpies, and made volumes 5% too small, on average. Its competing phases and elements may have used any of our builds. Put on one zero, their energies agreed within 0.13 meV per atom in nine of ten, but about one magnetic run in fifty ended in another state."}, "notes": ["The hull is built from a list of measured and predicted phases of these elements, in the same method. Most of those were relaxed by a learned potential and then loosely by DFT, which in a few left the potential's cell as it was.", "The formation energy leaves out zero-point energy, which matters with so much hydrogen.", "The cohesive energy is relative to free atoms, and not to free molecules.", "An organic compound can lie far above the hull and still keep, since its bonds change only over high barriers.", "The groups are judged by their atoms' distances, and leave out bonds to metals.", "A label such as C1 counts that element's sites, in the structure's order.", "The formation energy is relative to graphite, H₂ molecules, O₂ molecules and Cl₂ molecules.", "Our list of phases has no other structure of this formula, so none was compared.", "In a crystal of molecules, the gap in r²SCAN+rVV10 was typically 35 to 45% narrower than by G₀W₀ in our tests."], "structure": {"cell": {"a": 21.778, "b": 9.103, "c": 6.434, "beta": 107.07}, "sites": [["C", "4c", -0.0005, 0, 0.2462], ["C", "4c", 0.0114, 0.268, 0.7602], ["C", "4c", 0.02, 0.4079, 0.2791], ["C", "4c", 0.0282, 0.1412, 0.2756], ["C", "4c", 0.0669, 0.9857, 0.8129], ["C", "4c", 0.0776, 0.2528, 0.8236], ["C", "4c", 0.0842, 0.4158, 0.3568], ["C", "4c", 0.0961, 0.1558, 0.3419], ["C", "4c", 0.1049, 0.1123, 0.8469], ["C", "4c", 0.1233, 0.5496, 0.4303], ["C", "4c", 0.1749, 0.5758, 0.3187], ["C", "4c", 0.2005, 0.9699, 0.9331], ["C", "4c", 0.2182, 0.7051, 0.4176], ["H", "4c", 0.0079, 0.5083, 0.7453], ["H", "4c", 0.0805, 0.912, 0.3119], ["H", "4c", 0.0872, 0.8766, 0.8338], ["H", "4c", 0.0915, 0.6446, 0.4093], ["H", "4c", 0.1088, 0.3479, 0.8535], ["H", "4c", 0.149, 0.5389, 0.6041], ["H", "4c", 0.1866, 0.9061, 0.0556], ["H", "4c", 0.1887, 0.9085, 0.7805], ["H", "4c", 0.189, 0.8049, 0.3994], ["H", "4c", 0.2031, 0.4763, 0.32], ["H", "4c", 0.2119, 0.1321, 0.343], ["H", "4c", 0.2516, 0.9936, 0.9896], ["H", "4c", 0.2541, 0.721, 0.3305], ["O", "4c", 0.0355, 0.8783, 0.2766], ["O", "4c", 0.1219, 0.2923, 0.3853], ["O", "4c", 0.1354, 0.0534, 0.3667], ["O", "4c", 0.1693, 0.1098, 0.9034], ["O", "4c", 0.2471, 0.6809, 0.6415], ["Cl", "4c", 0.137, 0.6168, 0.0328]], "relaxed_in": "r²SCAN+rVV10", "before_relaxation": {"source": "a measured one from the Crystallography Open Database", "space_group": "C2", "cell": {"a": 22.066, "b": 9.169, "c": 6.6, "beta": 107.3}, "sites": [["C", "4c", 0, 0, 0.248], ["C", "4c", 0.0111, 0.2647, 0.7592], ["C", "4c", 0.0198, 0.4048, 0.2796], ["C", "4c", 0.0281, 0.1396, 0.2764], ["C", "4c", 0.0657, 0.9848, 0.8127], ["C", "4c", 0.0765, 0.2492, 0.8224], ["C", "4c", 0.083, 0.4146, 0.355], ["C", "4c", 0.0959, 0.1549, 0.3432], ["C", "4c", 0.1032, 0.1097, 0.8465], ["C", "4c", 0.1217, 0.5479, 0.4262], ["C", "4c", 0.1734, 0.5727, 0.3198], ["C", "4c", 0.1986, 0.97, 0.9313], ["C", "4c", 0.2159, 0.702, 0.4134], ["H", "4c", 0.0045, 0.4895, 0.7482], ["H", "4c", 0.0732, 0.8994, 0.3197], ["H", "4c", 0.0842, 0.8927, 0.8303], ["H", "4c", 0.0936, 0.6318, 0.3989], ["H", "4c", 0.1025, 0.3312, 0.8487], ["H", "4c", 0.1414, 0.5419, 0.5784], ["H", "4c", 0.186, 0.9136, 0.0345], ["H", "4c", 0.187, 0.9191, 0.7981], ["H", "4c", 0.191, 0.7909, 0.3895], ["H", "4c", 0.1994, 0.4846, 0.3343], ["H", "4c", 0.2209, 0.143, 0.3456], ["H", "4c", 0.2438, 0.9842, 0.9788], ["H", "4c", 0.2487, 0.7118, 0.3438], ["O", "4c", 0.0355, 0.8776, 0.2786], ["O", "4c", 0.121, 0.2913, 0.3847], ["O", "4c", 0.1345, 0.0546, 0.3683], ["O", "4c", 0.1675, 0.1083, 0.9051], ["O", "4c", 0.2442, 0.6811, 0.6338], ["Cl", "4c", 0.1365, 0.6106, 0.0404]]}}, "values": {"formation_energy_eV_per_atom": -0.357, "energy_above_hull_meV_per_atom": 221, "cohesive_energy_eV_per_atom": 4.92, "band_gap_eV": 3.26, "gap_is_direct": true, "least_direct_gap_eV": 3.26, "density_g_per_cm3": 1.55, "volume_Å3_per_atom": 9.53, "magnetic_order": "none", "covalent_groups_of_non_metals_per_formula_unit": {"C13H13ClO5": 1}, "dimensions_of_bonding": 0, "is_polar": true, "nearest_neighbours_Å": {"H–O": 0.97, "C–H": 1.08, "C–O": 1.24, "C–C": 1.34, "C–Cl": 1.82}, "neighbours": {"C1, C7 and C9": "1 O at 1.34 to 1.37 Å and 2 C at 1.34 to 1.48 Å", "C2 and C4": "3 C at 1.38 to 1.43 Å", "C3, C5 and C6": "1 H at 1.08 Å and 2 C at 1.34 to 1.43 Å (C–C–C 119 to 120°)", "C8": "2 O at 1.24 and 1.36 Å and 1 C at 1.42 Å", "C10": "2 H at 1.09 and 1.10 Å (108° apart) and 2 C at 1.48 and 1.52 Å (C–C–C 114°)", "C11": "1 H at 1.09 Å, 2 C at 1.52 and 1.53 Å (C–C–C 112°) and 1 Cl at 1.82 Å", "C12": "3 H at 1.09 Å and 1 O at 1.43 Å", "C13": "2 H at 1.10 Å (108° apart), 1 O at 1.41 Å and 1 C at 1.53 Å (O–C–C 110°)", "H1, H3, H4, H5, H6, H7, H8, H9, H10, H12 and H13": "1 C at 1.08 to 1.10 Å", "H2": "1 O at 0.99 Å, facing 1 O at 1.72 Å (O–H···O 149°)", "H11": "1 O at 0.97 Å, facing 1 O at 1.86 Å (O–H···O 169°)", "O1 and O5": "1 H at 0.97 to 0.99 Å and 1 C at 1.34 to 1.41 Å", "O2 and O4": "2 C at 1.34 to 1.43 Å (118 to 122° apart)", "O3": "1 C at 1.24 Å", "Cl": "1 C at 1.82 Å"}, "lowest_mixture_of_other_formulas": [{"formula": "(H3O)Cl·3H2O", "space_group": "P2_1", "share_of_atoms": 0.438, "formation_energy_eV_per_atom": -1.045, "structure_is_by_analogy": true}, {"formula": "C", "share_of_atoms": 0.391}, {"formula": "H2O", "space_group": "R-3", "share_of_atoms": 0.094, "formation_energy_eV_per_atom": -1.067, "structure_is_from": "the Materials Project"}, {"formula": "CH4", "space_group": "I-43m", "share_of_atoms": 0.078, "formation_energy_eV_per_atom": -0.258, "structure_is_from": "the Materials Project"}], "energy_above_that_mixture_meV_per_atom": 221}, "measured": ["Measured at an unlisted temperature: a = 22.066 Å, b = 9.169 Å, c = 6.600 Å and β = 107.30° (Cai et al., Journal of natural products, 2018; COD 1553334). The relaxed volume is 4.4% smaller. In the measured cell, the relaxed fractional coordinates put every atom but H within 0.08 Å of its measured place, and every H within 0.23 Å. A measured place of H is often rough, above all where it was found with X-rays, which hardly see H and put it too near the atom that it is bonded to."], "notes_on_the_results": {"notes": ["DFT reaches this structure both by itself and after a learned potential has taken the relaxation's first steps. No distortion of lower symmetry was looked for, except any that an order of spins or orbitals brings, so the crystal may be unstable against one.", "The strongest bonds, judged by their lengths, form separate C₁₃H₁₃O₅Cl groups, and the shortest contact between those is H–O at 1.86 Å. Between atoms other than H it is O–O at 2.82 Å.", "No moments survive from a start with parallel spins.", "The band gap is direct, at the zone-boundary point k = (1, 0, 0). The valence bands are as high at Γ, to within 0.01 eV. Here k is in the reciprocal axes of the conventional cell."]}, "run_times": {"relaxation_and_ground_state": ["The learned potential PET-MAD, first guess at the structure, which DFT may not use (64 atoms): 32 s on 4 vCPUs (Intel Xeon).", "r²SCAN+rVV10 single point, 2 runs (64 atoms, 16 k-points, spin-polarised): 17 to 21 s each on 16 vCPUs (AMD EPYC).", "r²SCAN+rVV10 relaxation, 4 runs (64 atoms): from 12 s (16 k-points, 2 steps) to 45 s (16 k-points, 13 steps) on 16 vCPUs (AMD EPYC), summing to 1.9 min.", "r²SCAN+rVV10 single point with band energies, 2 runs (64 atoms, 16 k-points): 14 s (bands at 11 k-points) and 71 s (bands at 47 k-points) on 16 vCPUs.", "Together these used 65 vCPU-minutes."]}}